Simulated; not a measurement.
{"material": "NiAl(110) on Ca-ended CaZrO₃(010) (orthorhombic perovskite structure)", "family": "metal films on oxides and halides", "design": {"metal": "NiAl(110)", "substrate": "CaZrO3(010):Ca"}, "interface": "NiAl(110) on Ca-ended CaZrO₃(010) (orthorhombic perovskite structure)", "metal_structure": "caesium chloride", "model": "A clean film on a clean face, at 0 K. It is strained to a common cell with at least six of its atoms to a layer, and never to a smaller one or a multiple of that, even where the two lattices match, so it usually meets the face at many different sites. The work of adhesion is the work to part them, or twice the metal's surface energy if that is less. The contact angle follows from it by the Young–Dupré equation.", "method": "r²SCAN+rVV10 with PAW at 450 eV, in the DFT code. The learned potential PET-MAD searched for the face's reconstruction and the film's placing, and DFT relaxed the lowest that it found, with the ceramic's lower half held and the film's outer layers rigid. There is no dipole correction. Each material's crystal and surface energy, and an insulator's band edges, were calculated once beforehand, and aren't among this design's timed runs.", "check_against_measurements": {"summary": "The work of adhesion was compared with published wetting, mostly read at second hand (Harding 1970, Ogino 1973, Li 1992, Gladkikh 2015, and others). Nearly all is of liquid drops, whose works were divided by 0.78, the median ratio of the liquids' measured tensions to the calculated surface energies. On 46 pairs, changes were 0.73 J/m² off, against 0.84 for predicting none, but changes of substrate alone were no better than predicting none, and Fe, Co and Ni on silica came out about 1 J/m² too low. So the least change is supported only for a change of metal. A single contact angle, fitted to all pairs, does better, at 0.60. Pairs that reacted in the laboratory were left out, though some are allowed here, such as Ti on MgO. The angle was not scored, and the height and the barrier are unchecked. Three pairs that were found later, on Y₂O₃ and BaTiO₃, were missed by 0.4 to 0.6 J/m², and leave those figures nearly as they are. Only 16 of the listed crystals were compared, so the rest are unchecked, as are films of Sb, Bi and compounds.", "properties": {"work of adhesion": {"bar": "missed, with an error in a change of 0.73 J/m² where at most 0.45 was allowed, and 73% of signs right where 80% were needed", "least_change_taken_as_resolved": "0.8 J/m²"}}, "failed": {"a work of adhesion's change between two substrates": "an error in a change of 0.68 J/m², against a bar of 0.45 and 0.60 for predicting no change"}}, "known_limit": "The work to part is the strained film's, while the metal's surface energy is the unstrained one. The contact angle, the cap on the work of adhesion and any interface energy therefore mix the two, and may be biased where the strain changes the film's area by over 5%, as it does in this cell. The size of that bias wasn't calculated.", "warnings": ["This face's ending names its highest atoms, or an ionic crystal's highest cation, which needn't make up its whole outer plane.", "The film is perfectly ordered, and none of its elements is let gather at a face. Its contact angle is only formal."], "caution": "Some of these results are doubtful; see the notes after them.", "work_of_adhesion_J_per_m2": 1.25, "work_to_part_J_per_m2": 1.25, "work_to_part_before_sides_relax_J_per_m2": 2.0, "work_to_part_by_PET_MAD_J_per_m2": 0.89, "given_back_as_sides_relax_J_per_m2": {"film": 0.5, "ceramic": 0.25}, "contact_angle_degrees": 112, "metal_surface_energy_J_per_m2": 2.0, "ceramic_surface_energy_mean_of_both_faces_J_per_m2": 1.48, "first_layer_above_highest_ceramic_atom_angstrom": 2.47, "first_layer_to_nearest_ceramic_atom": {"Al–Ca": {"least_angstrom": 2.98, "mean_angstrom": 3.08, "film_atoms": 6, "film_atoms_near_the_least": 6, "near_means_within_angstrom": 0.35}, "Al–O": {"least_angstrom": 1.84, "mean_angstrom": 2.71, "film_atoms": 6, "film_atoms_near_the_least": 3, "near_means_within_angstrom": 0.35}, "Al–Zr": {"least_angstrom": 3.83, "mean_angstrom": 4.62, "film_atoms": 6, "film_atoms_near_the_least": 3, "near_means_within_angstrom": 0.35}, "Ni–Ca": {"least_angstrom": 3.17, "mean_angstrom": 3.32, "film_atoms": 6, "film_atoms_near_the_least": 5, "near_means_within_angstrom": 0.35}, "Ni–O": {"least_angstrom": 3.15, "mean_angstrom": 3.43, "film_atoms": 6, "film_atoms_near_the_least": 3, "near_means_within_angstrom": 0.35}, "Ni–Zr": {"least_angstrom": 5.01, "mean_angstrom": 5.14, "film_atoms": 6, "film_atoms_near_the_least": 6, "near_means_within_angstrom": 0.35}}, "in_the_top_angstrom_of_a_cell_of_the_bare_face": "2 O and 2 Ca", "area_angstrom2": 64.1, "film_principal_strains": [-0.0262, -0.0504], "angle_as_laid_between_film_shortest_in_plane_bond_and_face_shortest_repeat_degrees": 54.1, "k_mesh": [5, 2, 1], "electron_barrier_with_HSE06_edges_eV": 1.58, "ceramic_HSE06_gap_on_its_mesh_eV": 5.66, "barrier_range_over_the_middle_atoms_eV": 0.39, "barrier_definition": "The bulk's HSE06 conduction edge, lined up on the electrostatic potential at the slab's middle atoms, less the slab's r²SCAN+rVV10 Fermi level. The range is the span of those atoms' line-ups. That span is between single sites of a thin, relaxed slab, and isn't the mean's error. In 173 test designs the innermost atoms alone moved the mean by at most about 0.25 eV.", "bulk_HSE06_and_r2SCAN_edges_seconds_on_16_CPUs": 69, "crystals": ["CaZrO₃ is indexed in Pnma, with a = 5.755 Å, b = 7.991 Å, c = 5.565 Å, as DFT relaxed it. It started from the Crystallography Open Database's entry 1532747, which PET-MAD relaxed first.", "NiAl is indexed in Pm-3m, with a = 2.857 Å, as DFT relaxed it. It started from the Crystallography Open Database's entry 9008802, which PET-MAD relaxed first."], "structure_relaxed_by_PET_MAD": {"cell_angstrom": [[5.565, 0.0, 0.0], [0.0, 11.511, 0.0], [0.0, 0.0, 34.33]], "elements": ["Ca", "Ca", "Ca", "Ca", "O", "O", "O", "O", "O", "O", "O", "O", "Zr", "Zr", "Zr", "Zr", "O", "O", "O", "O", "Ca", "Ca", "Ca", "Ca", "O", "O", "O", "O", "O", "O", "O", "O", "Zr", "Zr", "Zr", "Zr", "O", "O", "O", "O", "Ca", "Ca", "Ca", "Ca", "O", "O", "O", "O", "O", "O", "O", "O", "Zr", "Zr", "Zr", "Zr", "O", "O", "O", "O", "Ca", "Ca", "Ca", "Ca", "O", "O", "O", "O", "O", "O", "O", "O", "Zr", "Zr", "Zr", "Zr", "O", "O", "O", "O", "Al", "Al", "Al", "Al", "Al", "Al", "Ni", "Ni", "Ni", "Ni", "Ni", "Ni", "Al", "Al", "Al", "Al", "Al", "Al", "Ni", "Ni", "Ni", "Ni", "Ni", "Ni", "Al", "Al", "Al", "Al", "Al", "Al", "Ni", "Ni", "Ni", "Ni", "Ni", "Ni", "Al", "Al", "Al", "Al", "Al", "Al", "Ni", "Ni", "Ni", "Ni", "Ni", "Ni"], "positions_angstrom": [[2.919, 11.533, 19.72], [2.824, 5.3, 19.808], [5.485, 8.377, 19.833], [5.518, 2.565, 19.785], [3.216, 9.208, 19.987], [3.158, 2.602, 19.965], [5.111, 5.971, 20.006], [5.133, 0.337, 19.713], [1.748, 6.895, 18.468], [1.771, 1.064, 18.047], [0.964, 9.669, 18.213], [1.165, 4.04, 18.45], [2.742, 8.695, 17.956], [2.776, 2.827, 17.84], [0.009, 11.497, 17.842], [0.07, 5.77, 17.957], [3.819, 10.39, 17.41], [3.881, 4.63, 17.68], [4.497, 7.516, 17.639], [4.52, 1.805, 17.385], [2.876, 6.042, 15.933], [2.811, 0.294, 15.838], [5.511, 8.899, 15.948], [5.509, 3.174, 15.8], [2.228, 8.347, 15.926], [2.2, 2.72, 15.868], [0.599, 11.203, 15.798], [0.583, 5.534, 15.949], [4.474, 7.467, 14.382], [4.462, 1.715, 14.32], [3.849, 10.356, 14.31], [3.903, 4.59, 14.387], [-0.01, -0.033, 13.859], [-0.001, 5.765, 13.876], [2.786, 8.626, 13.885], [2.796, 2.868, 13.85], [1.096, 9.748, 13.412], [1.087, 4.022, 13.456], [1.701, 6.877, 13.455], [1.688, 1.15, 13.447], [2.706, 11.21, 11.866], [2.706, 5.455, 11.866], [0.076, 8.333, 11.866], [0.076, 2.578, 11.866], [3.387, 8.875, 11.866], [3.387, 3.12, 11.866], [4.96, 5.998, 11.866], [4.96, 0.242, 11.866], [1.654, 6.937, 10.366], [1.654, 1.182, 10.366], [1.128, 9.814, 10.365], [1.128, 4.059, 10.365], [2.785, 8.618, 9.888], [2.785, 2.863, 9.888], [5.562, 11.496, 9.888], [5.562, 5.741, 9.888], [3.899, 10.339, 9.385], [3.899, 4.584, 9.385], [4.448, 7.461, 9.384], [4.448, 1.706, 9.384], [2.939, 6.009, 7.749], [2.939, 0.254, 7.749], [5.408, 8.887, 7.749], [5.408, 3.131, 7.749], [2.148, 8.412, 7.872], [2.148, 2.656, 7.872], [0.634, 11.289, 7.872], [0.634, 5.534, 7.872], [4.364, 7.33, 6.319], [4.364, 1.574, 6.319], [3.983, 10.207, 6.319], [3.983, 4.452, 6.319], [0.129, 0.012, 5.963], [0.129, 5.768, 5.963], [2.654, 8.645, 5.963], [2.654, 2.89, 5.963], [1.073, 9.754, 5.5], [1.073, 3.999, 5.5], [1.71, 6.876, 5.5], [1.71, 1.121, 5.5], [5.561, 5.842, 21.771], [5.736, 2.011, 22.763], [5.745, 9.779, 22.691], [8.473, 5.9, 22.785], [8.494, 2.287, 21.797], [8.524, 9.433, 21.815], [7.0, 7.73, 22.718], [7.024, 4.041, 22.686], [7.277, 0.141, 22.649], [4.379, 7.77, 22.808], [4.338, 3.984, 22.778], [4.193, 0.14, 22.696], [5.718, 7.805, 24.769], [5.714, 3.978, 24.748], [5.721, 0.13, 24.686], [8.48, 7.826, 24.718], [8.478, 3.955, 24.716], [8.498, 0.134, 24.717], [7.091, 5.889, 24.81], [7.111, 2.048, 24.794], [7.109, 9.731, 24.778], [4.326, 5.888, 24.798], [4.316, 2.053, 24.786], [4.32, 9.727, 24.766], [5.713, 5.89, 26.81], [5.713, 2.053, 26.81], [5.713, 9.726, 26.81], [8.495, 5.89, 26.81], [8.495, 2.053, 26.81], [8.495, 9.726, 26.81], [7.104, 7.808, 26.81], [7.104, 3.971, 26.81], [7.104, 0.134, 26.81], [4.322, 7.808, 26.81], [4.322, 3.971, 26.81], [4.322, 0.134, 26.81], [5.713, 7.808, 28.83], [5.713, 3.971, 28.83], [5.713, 0.134, 28.83], [8.495, 7.808, 28.83], [8.495, 3.971, 28.83], [8.495, 0.134, 28.83], [7.104, 5.89, 28.83], [7.104, 2.053, 28.83], [7.104, 9.726, 28.83], [4.322, 5.89, 28.83], [4.322, 2.053, 28.83], [4.322, 9.726, 28.83]]}, "structure_relaxed_by_DFT": {"cell_angstrom": [[5.565, 0.0, 0.0], [0.0, 11.511, 0.0], [0.0, 0.0, 34.33]], "elements": ["Ca", "Ca", "Ca", "Ca", "O", "O", "O", "O", "O", "O", "O", "O", "Zr", "Zr", "Zr", "Zr", "O", "O", "O", "O", "Ca", "Ca", "Ca", "Ca", "O", "O", "O", "O", "O", "O", "O", "O", "Zr", "Zr", "Zr", "Zr", "O", "O", "O", "O", "Ca", "Ca", "Ca", "Ca", "O", "O", "O", "O", "O", "O", "O", "O", "Zr", "Zr", "Zr", "Zr", "O", "O", "O", "O", "Ca", "Ca", "Ca", "Ca", "O", "O", "O", "O", "O", "O", "O", "O", "Zr", "Zr", "Zr", "Zr", "O", "O", "O", "O", "Al", "Al", "Al", "Al", "Al", "Al", "Ni", "Ni", "Ni", "Ni", "Ni", "Ni", "Al", "Al", "Al", "Al", "Al", "Al", "Ni", "Ni", "Ni", "Ni", "Ni", "Ni", "Al", "Al", "Al", "Al", "Al", "Al", "Ni", "Ni", "Ni", "Ni", "Ni", "Ni", "Al", "Al", "Al", "Al", "Al", "Al", "Ni", "Ni", "Ni", "Ni", "Ni", "Ni"], "positions_angstrom": [[2.934, 11.528, 19.692], [2.848, 5.291, 19.771], [5.461, 8.371, 19.811], [5.517, 2.543, 19.73], [3.216, 9.209, 19.972], [3.157, 2.593, 19.948], [5.135, 5.969, 19.992], [5.137, 0.332, 19.682], [1.779, 6.872, 18.424], [1.78, 1.046, 18.026], [0.948, 9.649, 18.195], [1.165, 4.028, 18.412], [2.735, 8.696, 17.94], [2.774, 2.815, 17.822], [0.012, 11.486, 17.819], [0.084, 5.77, 17.944], [3.823, 10.387, 17.39], [3.903, 4.612, 17.663], [4.491, 7.51, 17.622], [4.526, 1.8, 17.372], [2.894, 6.054, 15.945], [2.819, 0.3, 15.825], [5.499, 8.901, 15.94], [5.5, 3.188, 15.8], [2.221, 8.357, 15.914], [2.192, 2.714, 15.855], [0.612, 11.201, 15.786], [0.59, 5.546, 15.931], [4.469, 7.471, 14.376], [4.464, 1.723, 14.315], [3.851, 10.362, 14.304], [3.901, 4.599, 14.383], [-0.007, -0.03, 13.858], [0.003, 5.77, 13.876], [2.779, 8.631, 13.885], [2.793, 2.876, 13.85], [1.096, 9.754, 13.395], [1.088, 4.028, 13.439], [1.692, 6.89, 13.428], [1.688, 1.152, 13.432], [2.706, 11.21, 11.866], [2.706, 5.455, 11.866], [0.076, 8.333, 11.866], [0.076, 2.578, 11.866], [3.387, 8.875, 11.866], [3.387, 3.12, 11.866], [4.96, 5.998, 11.866], [4.96, 0.242, 11.866], [1.654, 6.937, 10.366], [1.654, 1.182, 10.366], [1.128, 9.814, 10.365], [1.128, 4.059, 10.365], [2.785, 8.618, 9.888], [2.785, 2.863, 9.888], [5.562, 11.496, 9.888], [5.562, 5.741, 9.888], [3.899, 10.339, 9.385], [3.899, 4.584, 9.385], [4.448, 7.461, 9.384], [4.448, 1.706, 9.384], [2.939, 6.009, 7.749], [2.939, 0.254, 7.749], [5.408, 8.887, 7.749], [5.408, 3.131, 7.749], [2.148, 8.412, 7.872], [2.148, 2.656, 7.872], [0.634, 11.289, 7.872], [0.634, 5.534, 7.872], [4.364, 7.33, 6.319], [4.364, 1.574, 6.319], [3.983, 10.207, 6.319], [3.983, 4.452, 6.319], [0.129, 0.012, 5.963], [0.129, 5.768, 5.963], [2.654, 8.645, 5.963], [2.654, 2.89, 5.963], [1.073, 9.754, 5.5], [1.073, 3.999, 5.5], [1.71, 6.876, 5.5], [1.71, 1.121, 5.5], [5.57, 5.845, 21.776], [5.74, 1.994, 22.704], [5.737, 9.797, 22.64], [8.46, 5.907, 22.723], [8.486, 2.284, 21.789], [8.507, 9.43, 21.809], [6.976, 7.737, 22.681], [7.014, 4.028, 22.661], [7.296, 0.132, 22.623], [4.388, 7.778, 22.776], [4.344, 3.979, 22.742], [4.172, 0.141, 22.672], [5.714, 7.821, 24.717], [5.709, 3.97, 24.692], [5.716, 0.133, 24.619], [8.472, 7.821, 24.648], [8.472, 3.967, 24.648], [8.49, 0.137, 24.681], [7.078, 5.892, 24.749], [7.112, 2.051, 24.732], [7.111, 9.735, 24.713], [4.326, 5.893, 24.737], [4.303, 2.054, 24.718], [4.305, 9.732, 24.706], [5.706, 5.894, 26.743], [5.706, 2.057, 26.743], [5.706, 9.731, 26.743], [8.488, 5.894, 26.743], [8.488, 2.057, 26.743], [8.488, 9.731, 26.743], [7.097, 7.813, 26.743], [7.097, 3.976, 26.743], [7.097, 0.139, 26.743], [4.315, 7.813, 26.743], [4.315, 3.976, 26.743], [4.315, 0.139, 26.743], [5.706, 7.813, 28.764], [5.706, 3.976, 28.764], [5.706, 0.139, 28.764], [8.488, 7.813, 28.764], [8.488, 3.976, 28.764], [8.488, 0.139, 28.764], [7.097, 5.894, 28.764], [7.097, 2.057, 28.764], [7.097, 9.731, 28.764], [4.315, 5.894, 28.764], [4.315, 2.057, 28.764], [4.315, 9.731, 28.764]]}, "notes_on_the_results": {"warnings": ["The first layer has been pulled out of shape. For 3 of its 6 Al, the nearest atom of the film's other layers is 3.21 to 3.25 Å away, against 2.45 Å as it was laid. Parting the film just behind that layer wasn't calculated."]}, "run_times": ["search of a film's placings with PET-MAD (128 atoms): 113 s on 16 vCPUs (AMD EPYC).", "r²SCAN+rVV10 relaxation of a slab, 5 runs (48 to 128 atoms): 41 to 522 s each on 16 vCPUs (AMD EPYC).", "r²SCAN+rVV10 levels of a slab (128 atoms): 96 s on 16 vCPUs (AMD EPYC)."]}